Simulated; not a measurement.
{"formula": "K4Fe4(PO4)5", "space_group": "Cc", "property": "Bader charges", "method": {"name": "r²SCAN+U (U = 2.5 eV on Fe), with Bader's analysis of the density", "program": "our DFT code", "known_error": "In our tests on over 100 crystals, our DFT code's and VASP's mean charges of an element differed by 0.01 e in the median, and by about 0.3 e at most, in perchlorates, where our DFT code's match a calculation with all the electrons."}, "notes": ["Sites are numbered by element in the order of the structure's list, and are given only where an element's atoms differ by 0.05 e or more.", "A Bader charge is not an oxidation state: in a salt it's usually smaller, and in an alloy it also counts how the atoms share the space.", "Our own script averages the atoms' charges, and gives any maximum of the density on a bond between two like atoms of a non-metal or metalloid to those atoms.", "The remaining notes are on the crystal's structure and ground state.", "In our tests on oxides, the gap in r²SCAN with a U missed measured ones by 0.5 eV on average, and was about as often too wide as too narrow.", "r²SCAN+U can choose the wrong magnetic order, or give one to a crystal that really has none.", "With a U, an order of the d orbitals can distort a crystal far more than it really does."], "values": {"mean_charges_e": {"K": 0.89, "Fe": 1.89, "P": 3.88, "O": -1.53}, "charges_of_unlike_sites_e": {"Fe1": 1.54, "Fe2": 2.0, "Fe3": 2.01, "Fe4": 2.0, "O1": -1.52, "O2": -1.51, "O3": -1.52, "O4": -1.55, "O5": -1.5, "O6": -1.55, "O7": -1.55, "O8": -1.52, "O9": -1.49, "O10": -1.53, "O11": -1.57, "O12": -1.5, "O13": -1.53, "O14": -1.56, "O15": -1.52, "O16": -1.53, "O17": -1.5, "O18": -1.53, "O19": -1.53, "O20": -1.49}, "mean_basin_volumes_Å3": {"K": 19.5, "Fe": 9.3, "P": 2.8, "O": 16.1}}, "structure": {"cell": {"a": 13.766, "b": 13.724, "c": 9.572, "beta": 90.54}, "sites": [["K", "4a", 0, 0.049, 0], ["K", "4a", 0.0658, 0.3822, 0.0954], ["K", "4a", 0.1625, 0.3766, 0.5899], ["K", "4a", 0.2315, 0.0507, 0.5196], ["Fe", "4a", 0.2343, 0.19, 0.8448], ["Fe", "4a", 0.3029, 0.383, 0.2585], ["Fe", "4a", 0.4243, 0.1178, 0.2656], ["Fe", "4a", 0.4926, 0.3093, 0.8406], ["P", "4a", 0.0243, 0.1633, 0.6839], ["P", "4a", 0.1978, 0.1663, 0.1898], ["P", "4a", 0.2742, 0.4138, 0.9159], ["P", "4a", 0.366, 0.2514, 0.5488], ["P", "4a", 0.4462, 0.0818, 0.9205], ["O", "4a", 0, 0.2696, 0.7221], ["O", "4a", 0.0067, 0.3277, 0.3787], ["O", "4a", 0.0466, 0.1556, 0.5276], ["O", "4a", 0.1101, 0.1245, 0.7669], ["O", "4a", 0.1117, 0.1301, 0.2787], ["O", "4a", 0.1729, 0.1497, 0.0377], ["O", "4a", 0.2055, 0.3312, 0.8752], ["O", "4a", 0.2174, 0.2745, 0.2243], ["O", "4a", 0.2404, 0.4946, 0.3343], ["O", "4a", 0.2641, 0.4385, 0.0715], ["O", "4a", 0.2786, 0.2227, 0.6354], ["O", "4a", 0.2876, 0.1047, 0.2325], ["O", "4a", 0.3393, 0.3375, 0.4515], ["O", "4a", 0.3401, 0.093, 0.8791], ["O", "4a", 0.3805, 0.3901, 0.8793], ["O", "4a", 0.3996, 0.1631, 0.4611], ["O", "4a", 0.4358, 0.4028, 0.2154], ["O", "4a", 0.4526, 0.2838, 0.6427], ["O", "4a", 0.4603, 0.0622, 0.0774], ["O", "4a", 0.4917, 0.0058, 0.3422]], "relaxed_in": "r²SCAN+U (U = 2.5 eV on Fe)", "starting_structure": "a calculated one from the Materials Project"}, "ground_state": {"method": "r²SCAN+U", "program": "our DFT code", "energy_above_hull_meV_per_atom": 0, "magnetic_order": "antiferromagnetic"}, "notes_on_the_results": {"notes": ["The remaining notes are on the crystal's structure and ground state.", "The crystal's relaxation began in space group P-42_1c with 66 atoms in the primitive cell, and didn't keep that symmetry."]}, "run_times": {"this_property": ["Our DFT code, r²SCAN+U single point with Bader charges (66 atoms, 48 k-points, spin-polarised): 11 min on 16 vCPUs (AMD EPYC)."]}}